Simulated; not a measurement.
{"material": "amorphous SiO₂/largely crystalline HfO₂ with an oxide layer of 75% Ge and 25% Gd", "family": "dipole layers between amorphous silica and largely crystalline hafnia", "design": {"dopant": "Gd", "codopant": "Ge", "share": 75}, "added_cations_1e14_per_cm2": {"Gd": 1.81, "Ge": 5.44}, "method": "Learned potentials made this structure. NEP89 quenched the two films, and PET-MAD relaxed them, and then, with every mass set to 25 u, melted the middle of the stack at 5000 K, held it at 3200 K for 4.5 ps, cooled it to 1400 K in 9 ps and then to 100 K, and relaxed it. r²SCAN in VASP at 420 eV (PAW, Γ point, dipole correction) then relaxed it for up to 12 steps, towards 0.12 eV/Å. Atoms tagged 0 stayed where the potentials put them, and those tagged 2 moved as one body. A threshold shift is the vacuum step of a blank, which is the same stack with a layer of HfO₂, less this stack's. The learned potential is poor for open 4f shells, so it melted Y in place of Gd, and only the DFT relaxation tells the two apart. There Gd is trivalent, with its 4f electrons held in the core, so their levels are left out of the gap. Our DFT code has no PAW file of Eu, Gd or Yb with 4f in the core, so VASP calculated these cells. The undoped ones are our DFT code's.", "check_against_measurements": "This method missed its check: for six elements, differences between mean shifts were 0.32 V off, where 0.25 was allowed and predicting no change gives 0.44. That supports a large change's direction, and not its size. The other quantities are unchecked. Measured with Gd alone, in other stacks: about −0.35 V from a cap of unknown dose, though +0.11 V without the gate's silicon overlayer (Caraveo-Frescas et al., Applied Physics Letters, 2012). No measured shift was compared for Ge.", "limits": "There is no silicon channel, gate metal or fixed charge, and the layer was put at the interface by hand. The potentials have no explicit long-range electrostatics. PET-MAD's energies favour large dipoles more than r²SCAN's do, so it probably exaggerates differences between layers. The slab's free faces can set its gap. The melt's height is fixed by an assumed volume for each oxide, which the added thickness mostly repeats.", "note": "This is one small glass. Its step scatters from glass to glass by 0.6 to 1.2 V, depending on the layer, so only the mean of many is a prediction. A state's shares are of its weight inside VASP's PAW spheres, and another division would give other shares.", "zero_of_the_shifts": "The blank only adds HfO₂ to HfO₂, which should shift nothing, yet its vacuum step lies 0.26 ± 0.05 V from that of the stack with no layer, for an unknown cause. So the zero of these shifts is unsure by about that much, and those from the blank were mostly more negative than the measured ones. This layer's mean shift is negative from the blank and positive from the stack with no layer, so the calculation doesn't show which way it moves a threshold.", "threshold_shift_of_all_cells_V": {"mean": -0.176, "standard_error": 0.08, "cells": 125, "mean_from_the_stack_with_no_layer": 0.092}, "r2SCAN": {"vacuum_step_hafnia_less_silica_eV": -1.498, "slab_gap_eV": 3.642, "highest_filled_state_shares": {"O": 0.95, "Si": 0.0, "Hf": 0.05, "Ge": 0.0, "Gd": 0.0}, "lowest_empty_state_shares": {"O": 0.41, "Si": 0.02, "Hf": 0.15, "Ge": 0.39, "Gd": 0.03}, "threshold_shift_V": -0.022, "largest_force_left_eV_per_angstrom": 0.119, "dopants": {"Gd": {"effective_coordination_number": 6.45, "oxygen_bond_angstrom": 2.313, "share_of_its_oxygens_on_Si": 0.0, "share_of_its_oxygens_on_Hf": 0.93}, "Ge": {"effective_coordination_number": 4.09, "oxygen_bond_angstrom": 1.77, "share_of_its_oxygens_on_Si": 0.14, "share_of_its_oxygens_on_Hf": 0.71}}, "Si_O_Si_bridges": 45, "oxygens_on_one_Si": 6, "O_O_bonds": 0}, "structure_from_the_learned_potentials": {"cell_angstrom": [10.5, 10.5, 29.0], "elements": "O Si O Si O O O Si O O Si Si O O Si Si O Si O Si O O O O O O Si O O Si Si O Si O O O O O O O O O Si O Si Si Si Si O O O O O O O O Si Si O O O O Si Si O O Si O O O O Si O O Hf O Hf O O O O O O O Hf Hf O Hf O O O O O O O O O O O Hf O Hf O O O Hf Hf O Hf O Hf O O O O Hf O O O O O Hf Hf Hf O Hf O Hf O O O O O Hf Hf O Hf Hf Hf O Hf O Hf O O O O O Ge O O Ge Ge O O O O Ge O Ge Gd Gd O O O Ge O", "tags": "10011010111001110001011000111001110010000001100101111000100010110011111012112111111111122212211122222221211122212221212122211111222121122221112211111111111111111111111", "positions_angstrom": [[8.651, 5.965, 17.947], [8.084, 5.656, 6.644], [2.458, 1.23, 7.841], [0.537, 3.002, 13.415], [4.438, 6.317, 9.97], [4.621, 7.228, 5.549], [2.31, 3.023, 9.936], [8.967, 0.831, 7.229], [5.806, 8.487, 10.588], [8.294, 7.294, 10.612], [2.65, 2.048, 11.197], [7.81, 8.662, 6.846], [7.625, 8.585, 8.479], [6.315, 6.588, 12.11], [2.22, 7.542, 12.098], [6.725, 9.328, 9.579], [8.011, 5.58, 8.273], [2.859, 3.557, 5.811], [8.404, 7.239, 6.317], [7.625, 7.612, 12.164], [5.014, 1.647, 7.287], [8.931, 7.348, 13.056], [8.928, 2.172, 10.386], [6.356, 9.006, 6.214], [0.539, 3.223, 8.009], [4.599, 8.04, 8.013], [5.784, 2.183, 11.378], [8.902, 4.784, 10.6], [3.836, 7.471, 12.196], [5.016, 5.669, 5.963], [3.93, 6.607, 8.439], [6.059, 0.786, 12.136], [1.234, 7.338, 9.273], [6.95, 6.051, 15.405], [9.648, 1.973, 6.28], [4.716, 5.544, 7.541], [10.363, 0.056, 10.968], [10.43, 6.488, 8.997], [6.643, 5.344, 5.879], [5.637, 10.237, 8.802], [2.336, 6.854, 8.197], [2.965, 3.714, 7.423], [6.07, 1.26, 8.434], [6.988, 3.231, 11.821], [5.078, 7.16, 11.204], [10.417, 3.417, 6.49], [4.815, 8.59, 6.483], [1.272, 9.906, 10.523], [9.85, 0.458, 8.523], [1.667, 9.04, 11.851], [7.829, 10.294, 10.297], [1.556, 2.242, 12.381], [1.734, 6.816, 10.736], [3.967, 4.629, 5.216], [7.546, 1.38, 7.787], [0.984, 8.976, 9.088], [6.055, 10.292, 13.42], [3.644, 0.997, 6.698], [3.87, 9.921, 6.268], [9.304, 4.615, 6.26], [4.175, 2.444, 11.664], [1.226, 3.705, 5.508], [8.895, 6.088, 9.611], [8.585, 3.401, 11.388], [8.76, 9.914, 6.441], [3.258, 1.998, 5.452], [9.199, 0.631, 10.025], [4.482, 9.876, 13.756], [5.926, 2.154, 9.758], [1.566, 6.987, 13.476], [2.443, 0.547, 10.551], [2.073, 2.758, 8.375], [7.04, 8.191, 18.061], [3.329, 8.962, 21.962], [8.608, 3.781, 18.592], [8.51, 10.386, 19.262], [1.577, 7.847, 22.247], [1.541, 7.596, 20.203], [0.108, 0.119, 17.14], [5.179, 8.199, 15.977], [8.307, 3.793, 16.547], [8.596, 7.444, 20.174], [5.116, 2.337, 20.124], [1.657, 2.421, 20.08], [3.367, 1.017, 19.68], [3.2, 6.667, 19.521], [6.577, 10.492, 17.408], [10.328, 10.434, 23.35], [8.576, 4.032, 23.776], [5.075, 4.031, 23.784], [5.09, 7.509, 19.99], [8.579, 1.226, 23.725], [1.579, 9.286, 23.774], [5.323, 5.989, 17.757], [10.306, 4.579, 19.414], [10.467, 2.626, 17.751], [10.326, 8.962, 21.961], [8.576, 9.284, 23.776], [5.076, 6.474, 23.726], [3.328, 5.182, 23.352], [10.324, 1.184, 21.765], [3.329, 10.431, 23.353], [1.574, 6.476, 23.719], [2.429, 3.977, 16.491], [1.573, 1.227, 23.722], [1.533, 8.952, 17.259], [10.364, 6.671, 19.447], [9.771, 5.83, 15.226], [6.827, 10.432, 23.352], [3.33, 3.712, 21.961], [8.575, 2.596, 22.25], [8.553, 2.362, 20.094], [6.823, 3.713, 21.963], [3.329, 1.185, 21.77], [5.078, 9.283, 23.779], [1.655, 3.926, 18.568], [6.822, 6.436, 21.77], [8.469, 1.026, 16.32], [6.824, 8.963, 21.96], [1.917, 10.32, 19.068], [10.327, 6.434, 21.766], [8.576, 7.847, 22.25], [6.826, 5.181, 23.354], [2.114, 5.647, 15.15], [3.397, 4.662, 19.393], [8.569, 9.445, 17.394], [6.964, 2.325, 18.081], [10.218, 7.602, 14.511], [1.58, 4.034, 23.776], [3.328, 6.435, 21.768], [5.08, 1.226, 23.728], [10.27, 8.34, 18.171], [8.578, 6.473, 23.72], [5.107, 9.014, 17.816], [6.903, 6.682, 19.442], [10.328, 3.71, 21.961], [5.077, 7.845, 22.251], [1.579, 2.596, 22.249], [10.328, 5.182, 23.349], [6.464, 0.709, 14.724], [6.845, 0.983, 19.624], [3.034, 1.588, 14.904], [5.076, 2.595, 22.253], [6.826, 1.187, 21.768], [0.187, 2.046, 14.734], [4.06, 5.763, 15.135], [1.314, 4.299, 13.947], [1.553, 5.94, 18.346], [3.482, 2.506, 16.28], [1.282, 7.235, 16.047], [6.979, 9.005, 12.935], [10.122, 1.619, 16.299], [8.392, 5.5, 16.211], [5.036, 10.343, 19.499], [3.256, 2.301, 18.045], [9.129, 8.735, 15.634], [3.24, 8.123, 18.057], [5.371, 6.492, 16.03], [3.996, 10.447, 16.777], [3.455, 10.331, 15.092], [5.215, 3.815, 18.47], [10.474, 0.879, 19.528], [5.268, 2.736, 16.304], [1.922, 9.554, 15.319], [9.605, 3.298, 12.671], [6.675, 1.44, 16.352], [6.989, 4.676, 19.43]]}, "structure_after_r2SCAN": {"cell_angstrom": [10.5, 10.5, 29.0], "elements": "O Si O Si O O O Si O O Si Si O O Si Si O Si O Si O O O O O O Si O O Si Si O Si O O O O O O O O O Si O Si Si Si Si O O O O O O O O Si Si O O O O Si Si O O Si O O O O Si O O Hf O Hf O O O O O O O Hf Hf O Hf O O O O O O O O O O O Hf O Hf O O O Hf Hf O Hf O Hf O O O O Hf O O O O O Hf Hf Hf O Hf O Hf O O O O O Hf Hf O Hf Hf Hf O Hf O Hf O O O O O Ge O O Ge Ge O O O O Ge O Ge Gd Gd O O O Ge O", "tags": "10011010111001110001011000111001110010000001100101111000100010110011111012112111111111122212211122222221211122212221212122211111222121122221112211111111111111111111111", "positions_angstrom": [[8.927, 5.47, 17.652], [8.084, 5.656, 6.644], [2.458, 1.23, 7.841], [0.634, 2.791, 13.284], [4.465, 6.289, 9.949], [4.621, 7.228, 5.549], [2.399, 2.949, 9.925], [8.967, 0.831, 7.229], [5.821, 8.468, 10.573], [8.339, 7.242, 10.537], [2.763, 1.919, 11.131], [7.81, 8.662, 6.846], [7.625, 8.585, 8.479], [6.36, 6.506, 12.046], [2.287, 7.449, 12.041], [6.734, 9.329, 9.578], [8.011, 5.58, 8.273], [2.859, 3.557, 5.811], [8.404, 7.239, 6.317], [7.743, 7.418, 12.086], [5.014, 1.647, 7.287], [8.987, 6.914, 12.955], [8.956, 2.13, 10.373], [6.356, 9.006, 6.214], [0.539, 3.223, 8.009], [4.599, 8.04, 8.013], [5.871, 2.122, 11.363], [8.942, 4.731, 10.576], [3.891, 7.426, 12.158], [5.016, 5.669, 5.963], [3.93, 6.607, 8.439], [6.207, 0.69, 12.018], [1.231, 7.339, 9.248], [7.178, 5.45, 15.113], [9.648, 1.973, 6.28], [4.716, 5.544, 7.541], [10.42, 0.03, 10.97], [10.43, 6.488, 8.997], [6.643, 5.344, 5.879], [5.637, 10.237, 8.802], [2.336, 6.854, 8.197], [2.965, 3.714, 7.423], [6.07, 1.26, 8.434], [7.052, 3.181, 11.836], [5.129, 7.124, 11.17], [10.417, 3.417, 6.49], [4.815, 8.59, 6.483], [1.319, 9.853, 10.532], [9.85, 0.458, 8.523], [1.683, 8.945, 11.856], [7.876, 10.258, 10.274], [1.61, 2.041, 12.241], [1.774, 6.774, 10.673], [3.967, 4.629, 5.216], [7.546, 1.38, 7.787], [0.984, 8.976, 9.088], [6.346, 10.12, 13.224], [3.644, 0.997, 6.698], [3.87, 9.921, 6.268], [9.304, 4.615, 6.26], [4.258, 2.317, 11.676], [1.226, 3.705, 5.508], [8.93, 6.028, 9.58], [8.641, 3.353, 11.376], [8.76, 9.914, 6.441], [3.258, 1.998, 5.452], [9.24, 0.592, 10.03], [4.839, 9.578, 13.574], [5.962, 2.168, 9.746], [1.688, 6.703, 13.34], [2.559, 0.416, 10.495], [2.073, 2.758, 8.375], [7.359, 7.717, 17.802], [3.682, 8.426, 21.644], [8.944, 3.29, 18.346], [8.807, 9.891, 19.017], [1.93, 7.312, 21.929], [1.89, 7.084, 19.888], [0.5, -0.339, 16.852], [5.58, 7.767, 15.686], [8.591, 3.239, 16.296], [8.945, 6.926, 19.874], [5.446, 1.82, 19.827], [2.007, 1.912, 19.797], [3.714, 0.526, 19.374], [3.545, 6.182, 19.199], [6.89, 10.027, 17.148], [10.681, 9.899, 23.032], [8.929, 3.497, 23.458], [5.428, 3.496, 23.466], [5.424, 6.993, 19.709], [8.932, 0.691, 23.407], [1.932, 8.751, 23.456], [5.618, 5.56, 17.48], [10.629, 4.119, 19.127], [10.796, 2.162, 17.511], [10.68, 8.426, 21.643], [8.929, 8.748, 23.458], [5.43, 5.939, 23.408], [3.682, 4.646, 23.034], [10.677, 0.649, 21.447], [3.682, 9.896, 23.035], [1.927, 5.94, 23.401], [2.75, 3.575, 16.261], [1.926, 0.692, 23.404], [1.848, 8.499, 17.006], [10.71, 6.196, 19.145], [10.004, 5.331, 15.0], [7.18, 9.897, 23.034], [3.683, 3.177, 21.643], [8.928, 2.061, 21.932], [8.89, 1.874, 19.805], [7.176, 3.178, 21.645], [3.682, 0.65, 21.452], [5.431, 8.747, 23.461], [1.97, 3.441, 18.312], [7.175, 5.9, 21.452], [8.811, 0.525, 16.16], [7.178, 8.428, 21.642], [2.294, 9.8, 18.801], [10.68, 5.899, 21.448], [8.929, 7.312, 21.932], [7.179, 4.646, 23.036], [2.345, 5.289, 15.024], [3.69, 4.186, 19.128], [8.859, 8.965, 17.163], [7.283, 1.851, 17.847], [10.366, 7.113, 14.306], [1.933, 3.498, 23.458], [3.681, 5.9, 21.45], [5.434, 0.69, 23.41], [10.579, 7.916, 17.947], [8.932, 5.938, 23.402], [5.438, 8.538, 17.526], [7.248, 6.191, 19.157], [10.681, 3.175, 21.643], [5.43, 7.31, 21.933], [1.932, 2.061, 21.931], [10.681, 4.646, 23.031], [6.84, 0.491, 14.504], [7.151, 0.468, 19.345], [3.27, 1.158, 14.69], [5.429, 2.059, 21.935], [7.179, 0.652, 21.45], [0.343, 1.731, 14.513], [4.275, 5.409, 14.892], [1.504, 4.021, 13.822], [1.88, 5.452, 18.018], [3.782, 2.105, 16.02], [1.432, 6.83, 15.865], [7.316, 8.89, 12.743], [10.436, 1.159, 16.068], [8.622, 4.948, 15.946], [5.369, 9.84, 19.222], [3.521, 1.833, 17.771], [9.378, 8.33, 15.399], [3.58, 7.631, 17.735], [5.656, 6.047, 15.742], [4.349, 10.01, 16.555], [3.766, 9.927, 14.886], [5.522, 3.366, 18.2], [10.82, 0.337, 19.234], [5.56, 2.324, 16.082], [2.294, 9.061, 15.087], [9.698, 3.214, 12.625], [7.041, 1.05, 16.161], [7.328, 4.196, 19.149]]}, "run_times": ["melt and quench of 2 cells with the learned potential PET-MAD, 64 runs (167 atoms): 2,115 to 6,260 s each on 4 vCPUs (AMD EPYC, Intel Xeon).", "r²SCAN relaxation in VASP, 127 runs (167 atoms): 898 to 16,058 s each on 16 vCPUs (AMD EPYC, Intel Xeon).", "HSE06 single point in VASP, 4 runs (167 atoms): 1,691 to 2,529 s each on 16 vCPUs (AMD EPYC).", "r²SCAN relaxation in VASP, with no result as it passed its time limit: 24,004 s on 16 vCPUs (AMD EPYC)."]}